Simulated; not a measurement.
{"formula": "Cu2MgSiSeS3", "space_group": "Cm", "property": "point defect", "of": {"defect": "N on S's site", "site": ["S", "2a", 0.8867, 0, 0.7336]}, "method": {"name": "HSE06 supercell at one k-point, with the atoms held where r²SCAN left them after a search in PBEsol, and corrected for its size", "program": "VASP 6.6.1, with our DFT code for the band gap and the permittivities, and pydefect 0.10.1 for the correction", "known_error": "Only two deep acceptors' levels were checked, which were 0.06 and 0.13 eV deeper than measured; it binds localised holes less deeply than our study in r²SCAN, by up to 2 eV in the widest gaps."}, "notes": ["Charges from +1 to −1 were calculated, in a supercell of 48 atoms whose images lie 10.1 Å apart. There, at one mean-value k-point, away from Γ, VASP relaxed eleven defect structures with PBEsol, and then, with r²SCAN, the best at each charge that the defect held. A relaxation stops, often at its first step in the second functional, once it is predicted to gain under 4 meV more in the first or 8 meV in the second, and that gain is counted. One that runs out of steps may have up to 50 meV left. The size correction (after Kumagai and Oba) uses a static permittivity of 8.4 to 8.6 by axis. Of two sites it is on the one that is lowest at a charge of −1, by 0.03 eV in PBEsol. Its other charges were started only there, and on another site its levels may differ.", "Only the nearest neighbours are listed, so longer bonds may be left out.", "The remaining notes are on the crystal's structure and ground state.", "r²SCAN puts Cu's and Ag's filled d levels too high, so such a compound's gap is typically 0.6 to 1.1 eV too narrow, and can close."], "caution": "Some of these results are doubtful; see the notes after them.", "structure": {"cell": {"a": 7.73, "b": 7.718, "c": 6.441, "beta": 126.28}, "sites": [["Cu", "4b", 0, 0.236, 0], ["Mg", "2a", 0.4921, 0, 0.4727], ["Si", "2a", 0.9837, 0, 0.4826], ["Se", "2a", 0.3494, 0, 0.746], ["S", "2a", 0.8867, 0, 0.7336], ["S", "4b", 0.3639, 0.2769, 0.234]], "relaxed_in": "r²SCAN", "starting_structure": "a calculated one from the Open Quantum Materials Database"}, "values": {"host_band_gap_eV": 2.69, "stable_charges": [0, -1], "further_charges_may_be_stable": true, "transition_levels": [{"charges": "0/-1", "above_valence_band_eV": 0.69, "below_conduction_band_eV": 2.0}]}, "ground_state": {"method": "r²SCAN", "program": "our DFT code", "energy_above_hull_meV_per_atom": 15, "magnetic_order": "none"}, "notes_on_the_results": {"notes": ["VASP then ran HSE06 on two of the defect's structures and on the perfect cell, with the atoms held. Those are the states that were stable in r²SCAN or might become so, and the hybrid hasn't tested any other charge. The valence-band top is the perfect cell's highest level, moved by r²SCAN's step from its k-point to the true top, and the gap of 2.7 eV is HSE06's by our DFT code.", "As the Fermi level rises through the gap, the defect's charge goes from 0 to −1. (0/−1) lies 0.69 eV above the valence-band top and 2.00 eV below the conduction-band bottom. No positive state was found to be stable in the gap (but no starting structure put a second hole into the first one's distortion).", "Counting from the valence-band top, the study from r²SCAN's energies, in the same gap, has (0/−1) at 0.77 eV. That study's energy at a charge of 0 isn't plain r²SCAN's, whose self-interaction tends to spread a carrier. The trapped hole's energy is taken from its orbital, as calculated in the same structure without that carrier.", "At a charge of −1, it has 1 Si at 1.68 Å, 2 Cu at 1.99 Å and 1 Mg at 2.03 Å, where S had 1 Si at 2.15 Å, 2 Cu at 2.29 Å and 1 Mg at 2.46 Å. At a charge of 0, with one unpaired electron and 73% of the atoms' spin on two Cu and one N, it has 1 Si at 1.70 Å, 2 Cu at 1.94 Å and 1 Mg at 2.07 Å, where S had 1 Si at 2.15 Å, 2 Cu at 2.29 Å and 1 Mg at 2.46 Å, and lies 0.3 Å off the site.", "With self-interaction taken out, the study in r²SCAN traps a hole 0.77 eV from the valence-band top, at a charge of 0. Methods can differ by half an eV or more on such a carrier, even on one structure.", "HSE06 often makes so wide a gap too narrow, by a few tenths of an eV or, in the widest, by over 2 eV, so levels may lie further from one edge or both than is given, and one just inside the true gap may be missed."]}, "run_times": {"this_property": ["Our DFT code, r²SCAN single point (8 atoms, 60 k-points): 10 s on 4 vCPUs (AMD EPYC).", "Our DFT code, HSE06 single point with band energies (8 atoms, 60 k-points, bands at 3 k-points): 53 s on 16 vCPUs (AMD EPYC).", "Our DFT code, r²SCAN single point with band energies (8 atoms, 128 k-points, bands at 4 k-points): 16 s on 4 vCPUs (AMD EPYC).", "Our DFT code, r²SCAN DFPT Γ-point phonons, permittivity and Born charges with their ground state (8 atoms, 100 k-points, further k-points of its own for the field's response): 38 s on 16 vCPUs (AMD EPYC).", "pydefect, finite-size charge corrections, 15 runs: 2 to 3 s each on 4 vCPUs (AMD EPYC), summing to 32 s.", "Its runs, timed or not, include those on the perfect crystal, and the semilocal search for the defect's structures."]}}